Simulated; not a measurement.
{"formula": "Mo3Fe3C", "space_group": "Fd-3m", "property": "magnetocrystalline anisotropy and orbital moments", "method": {"name": "r²SCAN with spin–orbit coupling, by second variation with a local stand-in for r²SCAN's exchange–correlation kernel in the spins' response", "program": "dft", "known_error": "We haven't tested its orbital moments against measurements."}, "notes": ["Orbital moments are means over a site's atoms, within atomic spheres, in second variation, and positive where parallel to the atom's spin.", "The finest k-mesh has 125 points, with 191 empty bands and a smearing of 0.1 eV.", "An element's sites are numbered as they come in the structure.", "The remaining notes are on the crystal's structure and ground state.", "r²SCAN puts the magnetic metals Cr, Fe and Co too low in energy beside many of their compounds, so one that has been made can seem unstable, most of all where that element is among its competing phases.", "r²SCAN can give a metal moments that are too large, or that the real one lacks, and can choose the wrong order."], "values": {"anisotropy_constant_MJ_per_m3": null, "spin_magnetisation_T": 1.01, "orbital_moments_μB": {"spins along a": {"Mo": -0.003, "Fe1": 0.055, "Fe2": 0.057}}}, "structure": {"origin_choice": 2, "cell": {"a": 11.187}, "sites": [["Mo", "48f", 0.4328, 0.125, 0.125], ["Fe", "16c", 0, 0, 0], ["Fe", "32e", 0.207, 0.207, 0.207], ["C", "16d", 0.5, 0.5, 0.5]], "relaxed_in": "r²SCAN", "starting_structure": "a calculated one from the Materials Project"}, "ground_state": {"method": "r²SCAN", "program": "dft", "energy_above_hull_meV_per_atom": 59, "magnetic_order": "ferromagnetic"}, "notes_on_the_results": {"notes": ["Spin–orbit coupling is added to the collinear state by second variation. In r²SCAN the spin moments within atomic spheres are Mo −0.05, Fe1 2.53, Fe2 2.77 μB.", "The crystal and its order are cubic, so to second order in the coupling no direction is favoured. The fourth-order constant that is left isn't calculated. In a metal it is usually some hundredths of a MJ/m³, but can be much more where an atom has a large orbital moment."]}, "run_times": {"this_property": ["r²SCAN single point with force-theorem magnetic anisotropy (28 atoms, 5×5×5 k-mesh, spin-polarised): 59 s on 16 vCPUs (AMD EPYC)."]}}